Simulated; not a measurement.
{"formula": "Ta3SeIBr6", "space_group": "P3m1", "property": "refractive index and optical absorption", "method": {"name": "r²SCAN+rVV10 by independent particles, moved to HSE06's gap, without excitons, local fields, phonons or spin–orbit coupling", "program": "dft", "known_error": "In our tests on 54 crystals with direct gaps over 1.2 eV, it missed the refractive index measured below the gap by 3% on average, while Abbe numbers were about a quarter too high, and absorption near the edge was often only half the measured."}, "notes": ["Local fields would lower the index and the absorption most for light polarised perpendicular to its layers. In our tests on four layered semiconductors, that index less the one within the layers was 0.2 to 0.6 too high, so a large birefringence may be half the real one, and a small one many times too small or of the wrong sign. If p, d or f levels of I form a band edge, spin–orbit coupling mixes them, which can brighten a weak or forbidden transition, though not one that parity forbids, and can shrink the spread between polarisations.", "The onsets share the error of HSE06's gap. We have no test on such crystals, and in our tests on other compounds of early transition metals HSE06 was usually wider than the measured gap, mostly an edge of absorption, by 0.4 to 1.0 eV."], "caution": "The crystal's structure or ground state is in some doubt; see the notes after the results.", "structure": {"cell": {"a": 7.191, "c": 6.487}, "sites": [["Ta", "3d", 0.133, 0.867, 0], ["Se", "1a", 0, 0, 0.294], ["I", "1b", "1/3", "2/3", 0.753], ["Br", "3d", 0.501, 0.499, 0.2149], ["Br", "3d", 0.8322, 0.1678, 0.7409]], "relaxed_in": "r²SCAN+rVV10", "starting_structure": "a calculated one, made by putting other elements into a structure from the Materials Project or the Crystallography Open Database and relaxing it with the learned potential PET-OMat"}, "values": {"refractive_index_at_long_wavelengths": 2.62, "electronic_permittivity": 6.85, "refractive_index_at_589_nm": 2.48, "refractive_index_at_589_nm_by_polarisation": {"across c": 2.29, "along c": 2.83}, "birefringence_at_long_wavelengths": 0.306, "birefringence_at_589_nm": 0.54, "abbe_number": null, "onset_of_direct_absorption_at_1_per_μm_eV": 1.52, "onset_above_band_gap_eV": 0.0, "onset_of_direct_absorption_at_10_per_μm_eV": 1.88, "direct_absorption_at_589_nm_per_μm": 3.7, "efficiency_of_an_ideal_solar_cell_0.5_μm_thick_by_direct_absorption_percent": 29.6}, "ground_state": {"method": "r²SCAN+rVV10", "program": "dft", "energy_above_hull_meV_per_atom": 2, "magnetic_order": "none"}, "notes_on_the_results": {"notes": ["Every transition is moved up by 0.57 eV, which makes the least direct gap 1.52 eV, as in HSE06. That is also its band gap.", "The transition across r²SCAN+rVV10's least direct gap, at M, is weak: its Kane energy 2|p|²/m is 0.09 eV, as a mean over polarisations (0.13 across c and 0.00 along c). The first transition at that point whose mean Kane energy is 1 eV or more lies 2.49 eV higher.", "Some polarisation reaches 1 per μm at 1.52 eV, and at 2.33 eV all of them do, a spread of 0.81 eV. By axis, it is first reached at 1.52 eV across c and 2.23 eV along c. In between, the strongest absorption falls back to 0.01 per μm, at 2.19 eV.", "Up to 9 eV, the mean ε₂, smoothed by 0.1 eV, has 6 peaks, of which the lowest in energy and the most prominent are 2.6 at 1.8 eV, 4.8 at 3.5 eV, 7.8 at 4.2 eV and 7.5 at 6.6 eV.", "Light of 589 nm lies above the direct gap, so the index there is the real part of a complex one, which we haven't tested and which can change fast with the wavelength. The mean index doesn't rise from 656 nm to 486, where it is 2.79 and 2.71, so it has no Abbe number.", "Sunlight (AM1.5G) offers 28.3 mA/cm² above the band gap of 1.52 eV, of which a film 500 nm thick on a mirror, with no reflection at its front, absorbs 26.3. With only the radiative loss of a perfect absorber with that gap, a film's efficiency would be 29.6%.", "The remaining notes are on the crystal's structure and ground state.", "At its size, the gap in r²SCAN+rVV10 is typically 20 to 40% too narrow, by our tests, and can be under half the real one."]}, "run_times": {"this_property": ["HSE06 single point with band energies (11 atoms, 80 k-points, bands at 5 k-points): 47 s on 16 vCPUs (AMD EPYC).", "r²SCAN+rVV10 single point with independent-particle optics (11 atoms, 150 k-points, 125 bands, k·p interpolation between the k-points): 2.3 min on 4 vCPUs (Intel Xeon).", "r²SCAN+rVV10 single point with independent-particle optics (11 atoms, 150 k-points, 1 k-point for the optics, 33 empty bands): 73 s on 4 vCPUs (Intel Xeon).", "Together these used 27 vCPU-minutes."]}}